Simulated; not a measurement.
{"formula": "CaLa4Ir2", "space_group": "Ima2", "property": "electric field gradients and quadrupole couplings", "method": {"name": "r²SCAN", "program": "our DFT code", "known_error": "In our tests on 74 crystals, 83 quadrupole couplings of various elements lay typically 10% from the measured ones, and within 25% four times in five, though small ones can be far off."}, "notes": ["The gradients are for atoms at rest. Vzz is the tensor's principal value of largest size. A coupling is the size of eQVzz/h, for the isotope's tabulated quadrupole moment Q (Stone, IAEA, INDC(NDS)-0833, 2021). A site's number counts its element's sites in the structure's order. The gradients are calculated with harder PAW data than usual, which can change the gradients at elements other than Ir by about a tenth.", "Spin–orbit coupling is left out, which can move the gradients at and beside Ir. In our tests it moved some heavy elements' by next to nothing, and Bi's in Bi₂Se₃ by over half."], "caution": "Some of these results are doubtful; see the notes after them.", "structure": {"cell": {"a": 7.98, "b": 16.845, "c": 6.88}, "sites": [["Ca", "4b", 0.25, 0.1019, 0], ["La", "4b", 0.25, 0.5095, 0.0005], ["La", "4b", 0.25, 0.6087, 0.5056], ["La", "8c", 0.0037, 0.1898, 0.4398], ["Ir", "4a", 0, 0, 0.2352], ["Ir", "4b", 0.25, 0.7393, 0.2058]], "relaxed_in": "r²SCAN", "starting_structure": "a calculated one from the Alexandria database"}, "values": {"sites": {"Ca": {"Vzz_1e21_V_per_m2": 2.78, "asymmetry": 0.4, "isotope": "43Ca", "quadrupole_coupling_size_MHz": 2.74, "highest_NQR_line_MHz": 0.579}, "La1": {"Vzz_1e21_V_per_m2": -4.93, "asymmetry": 0.65, "isotope": "139La", "quadrupole_coupling_size_MHz": 24.6, "highest_NQR_line_MHz": 5.03}, "La2": {"Vzz_1e21_V_per_m2": 11.1, "asymmetry": 0.88, "isotope": "139La", "quadrupole_coupling_size_MHz": 55.2, "highest_NQR_line_MHz": 10.8}, "La3": {"Vzz_1e21_V_per_m2": -6.08, "asymmetry": 0.8, "isotope": "139La", "quadrupole_coupling_size_MHz": 30.3, "highest_NQR_line_MHz": 6.05}}}, "ground_state": {"method": "r²SCAN", "program": "our DFT code", "energy_above_hull_meV_per_atom": 104, "magnetic_order": "none"}, "notes_on_the_results": {"notes": ["By Löwdin's projections, Ir1's d orbitals hold 8.13 electrons, and dxy + dx²−y² − (dxz + dyz)/2 − dz² is −0.03, with z along the axis of Vzz; Ir2's d orbitals hold 8.03 electrons, and dxy + dx²−y² − (dxz + dyz)/2 − dz² is −0.02, with z along the axis of Vzz. These counts move charge from anions to cations, so they compare only between sites with like neighbours, and to about 0.03 electron. A positive imbalance makes Vzz more positive, but uneven p orbitals, which aren't counted, often outweigh it.", "The gradient at Ir1 and Ir2 is less sure than the known error says. In our repeats of gradients over 0.3 × 10²¹ V/m² that passed our other checks, our DFT code's and VASP's sizes differed by over a quarter at 17 of 48 sites of Ni and 12 of 44 of Ir, against 4% of all others.", "At Ca, La1, La2 and La3, a coarser mesh of k-points may change the gradient by up to a quarter, or by 0.04 × 10²¹ V/m² where it is small.", "Where the asymmetry is near 1, Vzz's sign and axis say little."]}, "run_times": {"this_property": ["Our DFT code, r²SCAN single point with electric field gradients, 2 runs (14 atoms, 800 eV cutoff): 1.7 min (200 k-points) and 4.5 min (384 k-points) on 16 vCPUs (Intel Xeon).", "Our DFT code, r²SCAN single point (14 atoms, 200 k-points): 64 s on 16 vCPUs (Intel Xeon).", "Together these used 1.9 vCPU-hours."]}}